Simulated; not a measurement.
{"property": "how strain changes a hop's barrier", "host": "fcc Rh", "formula": "Rh", "defect": "Pd on a site of Rh paired with a vacancy of Rh", "symbol": "Pd_Rh–v_Rh", "method": "Plane-wave PAW DFT, in a supercell of 108 sites with 4×4×4 k-points, Methfessel–Paxton smearing of 0.2 eV and the defect's own symmetry, at 0 K and without vibrations, dispersion or spin–orbit coupling. The starts are the lowest form and the highest saddle of the lowest path for long-range travel that a search with elastic bands had found in r²SCAN, without strain and with an older build. That path keeps the vacancy within 3.9 Å of the guest. PBEsol relaxed the atoms to 0.005 eV/Å without strain, and to 0.01 at each strain of the series. The saddle, to twice those forces, came from a minimum-mode search on 2×2×2 k-points that tested its curvature and order once but not its ends, and was mostly followed by relaxations across that mode and our own Newton steps along it. r²SCAN and RPBE each moved the atoms again, without strain. Each method has its own lattice and elastic constants, and its cutoff's middle is 390 eV in PBEsol, 450 eV in r²SCAN and 390 eV in RPBE. Each relaxed cell was searched for lower electronic states of that symmetry. A strained one starts from the unstrained structure and magnetic order, so another form may come lower under strain. Dipoles come from the stress less the perfect supercell's, averaged over the defect's own symmetry.", "known_error": "This kind missed its check against measurements. The main methods missed five measured migration volumes, all small and four of them in metals, by 93% of their mean size on average, and one in its sign. PBEsol came within 15% on average of ten activation volumes of diffusion in Cu, Ag, Au and Al, but those are mostly the vacancy's formation. Five interstitials' anisotropies at rest in bcc metals came within 4% on average, though four were measured only as one range. No compound or saddle's anisotropy was checked. The k-mesh suits the barrier and the migration volume, in which its error mostly cancels, but is coarse for each state's own relaxation volume and dipole. ", "definitions": "Strain and stress are positive in tension. The conventional cell's a lies along x and its b in the plane of x and y, and tensors are listed as xx, yy, zz, yz, xz and xy. The elastic dipole is minus the formation energy's slope in the strain, with the atoms' chemical potentials fixed. The relaxation volume is that energy's slope in the pressure, where 1 Å³ is 6.24 meV/GPa. It's the crystal's change of volume at a fixed number of sites. An atom's listed neighbours are only its nearest, and may leave out bonds that are over about a tenth longer. So these volumes and the series leave out the new site that a vacancy's atom may take elsewhere, which its formation volume and enthalpy would include. The barrier is the saddle's energy over the lowest form's, which needn't lie beside it, and leaves out the defect's formation. The migration dipole is the saddle's less the mean over the lowest form's orientations, and a positive migration volume means that pressure raises the barrier. Under biaxial strain the crystal is a film on the named plane with a free face, and under uniaxial stress a bar along the named direction with free sides, both by linear elasticity. Slopes are for the printed orientation under each equivalent plane or direction. The series takes at each sign the one that lowers the energy most, as if the defect could turn, and does so for the form and the saddle separately, so it gives the easiest copy of this hop, which needn't be enough for long-range travel. The barrier's slopes hold only while a strain splits the lowest form's orientations by less than kT.", "notes": ["Another form lay within 0.15 eV of the lowest, and could fall below it under strain."], "host_crystal": {"space_group": "Fm-3m", "a_b_c_Å": {"PBEsol": [3.78, 3.78, 3.78], "r²SCAN": [3.8, 3.8, 3.8], "RPBE": [3.853, 3.853, 3.853]}, "volume_per_atom_Å3": {"PBEsol": 13.5, "r²SCAN": 13.72, "RPBE": 14.3}, "bulk_modulus_GPa": {"PBEsol": 296, "r²SCAN": 282, "RPBE": 239}, "elastic_constants_in_PBEsol_GPa": {"C11": 473, "C12": 208, "C44": 214}}, "lowest_form": {"structure_in_PBEsol": {"point_group_within_0.04_Å": "mm2", "in_words": "One Pd has 11 Rh at 2.65 to 2.76 Å, and lies on a site of Rh, which in the perfect crystal has 12 neighbours at a mean 2.67 Å. A site of Rh, which in the perfect crystal has 12 neighbours at a mean 2.67 Å, is empty, with 1 Pd at 2.60 Å and 11 Rh at 2.63 to 2.66 Å from its middle.", "nearest_atoms_Å": ["Pd -0.92 -0.92 0.00", "Rh 2.78 2.78 0.00", "Rh -0.94 2.78 0.00", "Rh 0.92 2.79 1.86", "Rh 2.78 -0.94 0.00", "Rh 2.79 0.92 1.86", "Rh 0.92 2.79 -1.86", "Rh 2.79 0.92 -1.86", "Rh 0.94 -0.95 1.89", "Rh -0.95 0.94 1.89", "Rh 0.94 -0.95 -1.89", "Rh -0.95 0.94 -1.89", "Rh -2.86 0.93 0.00", "Rh 0.93 -2.86 0.00", "Rh -2.87 -0.97 1.89", "Rh -0.97 -2.87 1.89", "Rh -2.87 -0.97 -1.89", "Rh -0.97 -2.87 -1.89", "Rh -2.87 -2.87 0.00"]}, "Bader_charges_and_volumes_in_PBEsol": "Pd -0.09 e and 14.6 Å³", "elastic_dipole_eV": {"PBEsol": [-7.1, -7.1, -6.6, 0.0, 0.0, 0.0], "r²SCAN": [-6.8, -6.8, -6.3, 0.0, 0.0, -0.1], "RPBE": [-5.4, -5.4, -4.9, 0.0, 0.0, -0.1]}, "relaxation_volume_Å3": {"PBEsol": -3.8, "r²SCAN": -3.8, "RPBE": -3.5}}, "saddle": {"structure_in_PBEsol": {"point_group_within_0.04_Å": "m", "in_words": "One Pd has 12 Rh at 2.65 to 2.89 Å, and lies on a site of Rh, which in the perfect crystal has 12 neighbours at a mean 2.67 Å. One Rh lies between the sites, with 4 Rh at 2.44 to 2.46 Å. A site of Rh, which in the perfect crystal has 12 neighbours at a mean 2.67 Å, is empty, with 1 Pd at 2.56 Å and 10 Rh at 2.57 to 2.80 Å from its middle. A site of Rh, which in the perfect crystal has 12 neighbours at a mean 2.67 Å, is empty, with 11 Rh at 2.57 to 2.80 Å from its middle.", "nearest_atoms_Å": ["Pd -0.67 -2.06 0.00", "Rh 0.25 0.68 0.00", "Rh 1.19 1.67 2.03", "Rh 1.19 1.67 -2.03", "Rh -0.76 -0.27 2.03", "Rh -0.76 -0.27 -2.03", "Rh 1.10 3.43 0.00", "Rh 2.96 1.58 0.00", "Rh -2.56 -0.19 0.00", "Rh 3.02 -2.12 0.00", "Rh -2.60 3.49 0.00", "Rh -2.60 1.64 1.88", "Rh -0.74 3.50 1.88", "Rh 3.03 -0.27 1.88", "Rh -2.60 1.64 -1.88", "Rh -0.74 3.50 -1.88", "Rh 3.03 -0.27 -1.88", "Rh 1.18 -2.13 1.90", "Rh 1.18 -2.13 -1.90", "Rh 1.17 -4.03 0.00"]}, "Bader_charges_and_volumes_in_PBEsol": "Pd -0.10 e and 14.3 Å³; Rh +0.07 e and 16.1 Å³", "elastic_dipole_eV": {"PBEsol": [-6.5, -5.8, 7.2, 0.0, 0.0, -1.2], "r²SCAN": [-5.9, -5.2, 7.0, 0.0, 0.0, -1.6], "RPBE": [-4.7, -4.1, 7.2, 0.0, 0.0, -1.3]}, "relaxation_volume_Å3": {"PBEsol": -0.9, "r²SCAN": -0.8, "RPBE": -0.3}}, "hop": {"largest_moves_between_its_ends": "Rh by (1.9, -1.8, 0.0) Å", "barrier_eV": {"PBEsol": 2.01, "r²SCAN": 1.87, "RPBE": 1.73}, "migration_dipole_eV": {"PBEsol": [0.4, 1.1, 14.1, 0.0, 0.0, -1.2], "r²SCAN": [0.8, 1.5, 13.6, 0.0, 0.0, -1.6], "RPBE": [0.5, 1.2, 12.5, 0.0, 0.0, -1.3]}, "migration_volume_Å3": {"PBEsol": 2.8, "r²SCAN": 3.0, "RPBE": 3.1}, "slopes_of_the_barrier": {"meV_per_%_of_biaxial_strain": {"(1 1 1), (1 1 -1)": {"PBEsol": -89, "r²SCAN": -93, "RPBE": -83}, "(1 -1 -1), (1 -1 1)": {"PBEsol": -64, "r²SCAN": -61, "RPBE": -57}}, "meV_per_%_of_strain_under_uniaxial_stress": {"[1 0 0]": {"PBEsol": 42, "r²SCAN": 39, "RPBE": 36}, "[0 1 0]": {"PBEsol": 33, "r²SCAN": 30, "RPBE": 27}, "[0 0 1]": {"PBEsol": -137, "r²SCAN": -130, "RPBE": -120}}}, "classical_rates_with_an_assumed_prefactor_of_1e13_per_s": {"at_400_°C": {"log10_of_hops_per_s": {"PBEsol": -2.1, "r²SCAN": -1.0, "RPBE": 0.0}, "factor_at_1_GPa_of_pressure": {"PBEsol": 0.74, "r²SCAN": 0.72, "RPBE": 0.71}, "range_of_the_methods_in_decades": 2.1}}}, "agreement_of_the_methods": "Each of the defect's volumes and slopes has 3 methods. Of the 8 that aren't close to zero, they agree on every sign, and their range is a median 12% of the largest size.", "series_in_PBEsol": {"hydrostatic_pressure": {"volume_change_%": [-1.5, 0.0, 1.5], "pressure_GPa": [4.63, 0.0, -4.26], "lowest_form": {"mean_distance_from_Pd_to_its_11_nearest_Rh_Å": [2.674, 2.689, 2.704], "mean_distance_from_an_empty_site_of_Rh_to_its_neighbours_Å": [2.622, 2.639, 2.657]}, "saddle": {"mean_distance_from_Pd_to_its_12_nearest_Rh_Å": [2.708, 2.723, 2.739], "mean_distance_from_an_empty_site_of_Rh_to_its_neighbours_less_any_that_has_left_its_site_Å": [2.671, 2.687, 2.703]}, "barrier_eV": [2.093, 2.014, 1.937]}, "biaxial_strain_on_(1 1 1)_unless_another_is_named": {"strain_%": [-2.0, -1.0, 0.0, 1.0, 2.0], "stress_GPa": [-14.8, -6.96, 0.0, 6.14, 11.53], "volume_change_per_unit_strain": 1.47, "lowest_form": {"plane": ["(1 -1 -1)", "(1 -1 -1)", null, "(1 1 1)", "(1 1 1)"], "mean_distance_from_Pd_to_its_11_nearest_Rh_Å": [2.663, 2.676, 2.689, 2.706, 2.723], "mean_distance_from_an_empty_site_of_Rh_to_its_neighbours_Å": [2.607, 2.623, 2.639, 2.657, 2.675]}, "saddle": {"plane": ["(1 -1 -1)", "(1 -1 -1)", null, "(1 1 1)", "(1 1 1)"], "mean_distance_from_Pd_to_its_12_nearest_Rh_Å": [2.696, 2.71, 2.723, 2.74, 2.757], "mean_distance_from_an_empty_site_of_Rh_to_its_neighbours_less_any_that_has_left_its_site_Å": [2.655, 2.671, 2.687, 2.702, 2.717]}, "barrier_eV": [2.088, 2.066, 2.014, 1.919, 1.813]}, "uniaxial_stress_along_[1 0 0]_unless_another_is_named": {"strain_%": [-1.0, 0.0, 1.0], "stress_GPa": [-3.49, 0.0, 3.43], "volume_change_per_unit_strain": 0.39, "lowest_form": {"direction": ["[1 0 0]", null, "[0 0 1]"], "mean_distance_from_Pd_to_its_11_nearest_Rh_Å": [2.686, 2.689, 2.695], "mean_distance_from_an_empty_site_of_Rh_to_its_neighbours_Å": [2.635, 2.639, 2.644]}, "saddle": {"direction": ["[1 0 0]", null, "[0 0 1]"], "mean_distance_from_Pd_to_its_12_nearest_Rh_Å": [2.721, 2.723, 2.728], "mean_distance_from_an_empty_site_of_Rh_to_its_neighbours_less_any_that_has_left_its_site_Å": [2.683, 2.687, 2.692]}, "barrier_eV": [1.969, 2.014, 1.882]}}, "run_times": ["PBEsol relaxation and search for lower states of the perfect supercell, in the DFT code (108 atoms): 56 s on 32 vCPUs (AMD EPYC).", "PBEsol relaxation and search for lower states, in the DFT code (107 atoms): 389 s on 32 vCPUs (Intel Xeon).", "PBEsol relaxations and searches for lower states under strain of the perfect supercell, in the DFT code, 5 runs (108 atoms): 118 to 421 s each on 32 vCPUs (AMD EPYC).", "PBEsol relaxations and searches for lower states under strain, in the DFT code, 3 runs (107 atoms): 564 to 1,404 s each on 32 vCPUs (AMD EPYC, AMD EPYC 9755).", "PBEsol saddle search, in the DFT code (107 atoms): 717 s on 32 vCPUs (Intel Xeon).", "PBEsol saddle search and search for lower states, in the DFT code (107 atoms): 476 s on 32 vCPUs (Intel Xeon).", "PBEsol saddle searches and searches for lower states under strain, in the DFT code, 3 runs (107 atoms): 1,312 to 4,034 s each on 32 vCPUs (AMD EPYC 9755).", "r²SCAN relaxation and search for lower states of the perfect supercell, in the DFT code (108 atoms): 114 s on 32 vCPUs (AMD EPYC).", "r²SCAN relaxation and search for lower states, in the DFT code (107 atoms): 787 s on 32 vCPUs (AMD EPYC 9755).", "r²SCAN saddle search and search for lower states, in the DFT code (107 atoms): 1,823 s on 32 vCPUs (AMD EPYC 9755).", "RPBE relaxation and search for lower states of the perfect supercell, in the DFT code (108 atoms): 70 s on 32 vCPUs (AMD EPYC).", "RPBE relaxation and search for lower states, in the DFT code (107 atoms): 559 s on 32 vCPUs (AMD EPYC 9755).", "RPBE saddle search and search for lower states, in the DFT code (107 atoms): 766 s on 32 vCPUs (AMD EPYC 9755)."]}